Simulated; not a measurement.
{"formula": "Fe2Pd3Pt", "space_group": "Cmmm", "property": "Bader charges", "method": {"name": "r²SCAN, with Bader's analysis of the density", "program": "our DFT code", "known_error": "In our tests on over 100 crystals, our DFT code's and VASP's mean charges of an element differed by 0.01 e in the median, and by about 0.3 e at most, in perchlorates, where our DFT code's match a calculation with all the electrons."}, "notes": ["Sites are numbered by element in the order of the structure's list, and are given only where an element's atoms differ by 0.05 e or more.", "A Bader charge is not an oxidation state: in a salt it's usually smaller, and in an alloy it also counts how the atoms share the space.", "Our own script averages the atoms' charges, and gives any maximum of the density on a bond between two like atoms of a non-metal or metalloid to those atoms.", "Electrons between the atoms, as in an electride, count as an atom's unless the density has a maximum there.", "The values leave out spin–orbit coupling.", "The remaining notes are on the crystal's structure and ground state.", "r²SCAN puts the magnetic metals Cr, Fe and Co too low in energy beside many of their compounds, so one that has been made can seem unstable, most of all where that element is among its competing phases.", "r²SCAN can give a metal moments that are too large, or that the real one lacks, and can choose the wrong order."], "values": {"mean_charges_e": {"Fe": 0.74, "Pd": -0.31, "Pt": -0.57}, "charges_of_unlike_sites_e": {"Pd1": -0.19, "Pd2": -0.36}, "mean_basin_volumes_Å3": {"Fe": 10.8, "Pd": 15.4, "Pt": 17.6}}, "structure": {"cell": {"a": 3.859, "b": 11.498, "c": 3.851}, "sites": [["Fe", "4i", 0, 0.3339, 0], ["Pd", "2c", 0.5, 0, 0.5], ["Pd", "4j", 0, 0.1697, 0.5], ["Pt", "2a", 0, 0, 0]], "relaxed_in": "r²SCAN", "starting_structure": "a calculated one from the Alexandria database"}, "ground_state": {"method": "r²SCAN", "program": "our DFT code", "energy_above_hull_meV_per_atom": 37, "magnetic_order": "ferromagnetic"}, "run_times": {"this_property": ["Our DFT code, r²SCAN single point with Bader charges (6 atoms, 972 k-points, spin-polarised): 2.0 min on 4 vCPUs (Intel Xeon)."]}}